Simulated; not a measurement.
{"title": "H₂O forming from OH and a neighbouring OH, on bare monoclinic WO₃(001) (after 2 HBr)", "sort": "an anion's removal by a neighbour's proton", "process": "chemical etching, by neutral molecules or atoms in a vacuum, with no ions, light or solvent", "equation": "*OH + *OH → *O + H₂O(g)", "notation": "A star marks an atom that is bound to the rest of the solid, a dot a dangling bond, and (g) one molecule or atom in the gas.", "surface": "bare monoclinic WO₃(001). The surface had already been through *W + *O + HBr(g) → *W–Br + *O–H. Then came *W + *O + HBr(g) → *W–Br + *O–H. Each earlier step gave the lowest such product that a search found, whatever its barrier. Their halogens were then tried in other places nearby, which gave no form over 0.1 eV lower.", "series": [{"series": "An anion takes a neighbour's proton and leaves (the earlier steps: 2 × HBr)", "what_changes": "the surface and its site", "here": "bare monoclinic WO₃(001); OH"}], "method": {"slab": "The slab was cut from the bulk crystal, with 4 layers of octahedra, of which the lowest 2 are held. Half of the outer W keep their upright O. Its back is bare and relaxed. For this record DFT relaxed all but the 64 held atoms of the slab's 132 (W₃₂H₂O₉₆Br₂), in a periodic cell of 10.42 by 10.42 Å at 90° (1.08 nm²) that is 30 Å high.", "dft": "Plane-wave PAW DFT, with a cutoff of 540 eV (around which the plane waves fade out), a 2×2 mesh of k-points shifted from Γ by 0.5 and 0.5 of a step, Gaussian smearing of 0.01 eV and a dipole correction. Each gas is one molecule in a box, at the same cutoff. Structures were converged on r²SCAN+rVV10's own forces, to 0.03 eV/Å unless a doubt says otherwise, by our optimiser, in which a learned potential only chooses the next point. Each energy is then a single point with a search for lower electronic states, magnetic ones included. The values in HSE06-D3(BJ), rev-vdW-DF2 and RPBE are such single points on r²SCAN+rVV10's structures, and not those methods' own minima or saddles. RPBE has no dispersion term, so can put a state that dispersion binds, as it does a large adsorbed molecule, far too high.", "search": "Paths were searched with the potential PET-MAD (PET-MAD-S 1.6, learned from r²SCAN without spin), with D3(BJ) added. From 2 choices of reacting atoms it relaxed 99 poses with the bonds half made, tried to climb from 7 of them to saddles, and drove the bonds from 10 other starts, and found 16 paths, repeats included. 3 of the lowest paths were then tried in DFT. The record gives the lowest, preferring those without side reactions. Each saddle has a negative curvature in DFT, and was followed down on both sides. A lower path, or another reaction altogether, may exist. Beside those counts, a second search from 27 new starts, with another learned potential, offered DFT two further paths. The lowest product was also sought by a second search, from new starts. DFT also relaxed another form of the surface before the step, which a separate search for this surface's adsorbed forms had reached.", "zero_point_terms": "They are harmonic, from the vibrations of 10 atoms at and around the reacting bonds, with all the others held.", "warnings": "The optimiser's points go through the program's interface for dynamics, which can warn of a trajectory's energy whenever the search jumps to an unrelated structure. A real change of electronic state at a given structure shows against its single point, and is then listed as a doubt."}, "known_errors": ["This sort of step hasn't been checked against measurements. Where 17 saddles from the same search were set against experiments, mostly for small molecules on silicon and metals, r²SCAN+rVV10's energy from the gas was off by 0.38 eV on average (70% of their mean size), and too low in 16.", "In a random 44 steps with a whole barrier, a harder search from another seed moved that by a mean 0.04 eV (3%), and lowered no highest saddle by over 0.05 eV, but in two it found only a barrier 0.3 or 0.5 eV (5 or 48%) higher. Of eight with a partial or stray path, it lowered one by 1.05 eV (75% of those barriers' mean). Of 11 with no barrier, it gave a saddle in one. ", "Energies are electronic ones, extrapolated to no smearing, with no zero-point, thermal or entropy terms and no spin–orbit coupling. They hold for this slab and coverage, and the slab's size wasn't varied for this case.", "A surface that earlier steps prepared may not be in its lowest form. "], "doubts": ["The crystal's relaxed lattice is up to 2.5% from the measured one (Acta Cryst. B 25, 1420), and the slab's W planes lie 3 to 4% further apart than in that relaxed crystal."], "reacting_bonds": {"mechanism_searched": "A proton moves from OH to OH, which leaves as H₂O.", "site_and_mechanism": "directly", "bonds_to_form": ["O125–H132"], "bonds_to_break": ["O119–H132"], "bonds_free_to_break_or_stay": ["O125–W118"]}, "outcome": "One saddle was found on the path. Once what leaves is taken away, Br129 moves by 3.1 Å and bonds to W118. No path with both motions was calculated, and one may rise higher.", "values": [{"quantity": "barrier"}, {"quantity": "reverse barrier"}, {"quantity": "reaction energy"}, {"quantity": "reaction energy before anything leaves"}, {"quantity": "desorption energy of what leaves", "definition": "The energy of the products apart less that of the path's end. It includes the surface's relaxation afterwards, and no barrier to it was searched for.", "eV": {"r²SCAN+rVV10": 0.85, "HSE06-D3(BJ)": 0.63, "rev-vdW-DF2": 0.69, "RPBE": 0.03}, "agreement": "The slab's 3 methods with dispersion agree on the sign, and span 0.22 eV, or 26% of r²SCAN+rVV10's value.", "zero_point_term_to_add_eV": {"r²SCAN+rVV10": -0.09}}, {"quantity": "reaction energy, from a lower form of the surface"}], "notes": ["A separate search over sites and conformers found no product of this equation alone that lies more than 0.05 eV below this path's.", "HSE06-D3(BJ)'s values are less sure, since the program warned of the surface before the step, the saddle, the path's end and the surface after the step (dispersion reference change).", "D3's coefficients for W switch near these structures, by a step of about 0.15 eV for each such atom, so HSE06-D3(BJ)'s values, and any that build on them, are less sure."], "states": {"about": "All of these are r²SCAN+rVV10's, unless a key names another method. An atom's number is its place in the cell, and a bonded neighbour is any atom within about 1.3 times the sum of the covalent radii, which at a saddle can be a mere contact. Energies count from the surface before the step, with any arriving gas far away. An imaginary wavenumber is from DFT's curvature along a direction that the optimiser's model gave, so its size is a lower limit. Stiff vibrations are the harmonic ones above 1300 cm⁻¹, of the atoms around the reacting bonds alone. A slab's gap and edges are those of the whole thin slab at its k-points, surface states and underside included, so they aren't the material's own. Those points omit Γ, so they can overstate even the slab's gap, and serve only to compare states. Where a molecule has no bound empty level, its LUMO is a state of its box. The dipole is the whole cell's, and is positive where its positive end is on top.", "in_order": [{"state": "the surface before the step", "is": "a minimum", "energy_eV": 0.0, "lengths_Å": {"O125–H132": 3.15, "O119–H132": 0.98, "O125–W118": 1.81}, "stiff_vibrations_per_cm": [2766, 3433], "bonded_neighbours_Å": {"W118": "O104 1.78, O124 1.80, O125 1.81, O101 1.95, O100 2.10, O119 2.14", "O119": "H132 0.98, W110 2.04, W118 2.14", "O125": "H130 1.02, W118 1.81", "H132": "O119 0.98"}, "bader_charges_e": {"W118": 3.15, "O119": -1.23, "O125": -1.07, "H132": 0.64}, "gap_eV": {"r²SCAN+rVV10": 0.84, "HSE06-D3(BJ)": 1.43}, "band_edges_from_the_vacuum_eV": {"r²SCAN+rVV10": {"highest_filled": -7.62, "lowest_empty": -6.78}, "HSE06-D3(BJ)": {"highest_filled": -8.1, "lowest_empty": -6.68}}, "dipole_e_Å": -0.29}, {"state": "the path's start", "is": "a minimum", "energy_eV": 0.0, "lengths_Å": {"O125–H132": 3.15, "O119–H132": 0.98, "O125–W118": 1.81}}, {"state": "the saddle", "is": "a saddle", "energy_eV": 0.9, "lengths_Å": {"O125–H132": 1.25, "O119–H132": 1.19, "O125–W118": 2.01}, "angles_deg": {"O119–H132–O125": 139, "W118–O125–H132": 81}, "imaginary_wavenumber_per_cm": 1137, "stiff_vibrations_per_cm": [1746, 3558], "bonded_neighbours_Å": {"W118": "O104 1.74, O124 1.78, O100 1.91, O101 1.95, O125 2.01, O119 2.21", "O119": "H132 1.19, W110 1.88, W118 2.21", "O125": "H130 0.98, H132 1.25, W118 2.01", "H132": "O119 1.19, O125 1.25"}, "bader_charges_e": {"W118": 3.13, "O119": -1.19, "O125": -1.17, "H132": 0.65}, "gap_eV": {"r²SCAN+rVV10": 0.59, "HSE06-D3(BJ)": 1.19}, "dipole_e_Å": -0.37}, {"state": "the path's end", "is": "a minimum", "energy_eV": -0.17, "lengths_Å": {"O125–H132": 1.0, "O119–H132": 2.93, "O125–W118": 2.08}, "stiff_vibrations_per_cm": [1593, 2665, 3124], "bonded_neighbours_Å": {"W118": "O124 1.78, O104 1.78, O100 1.92, O101 1.97, O119 1.98, O125 2.08", "O119": "W110 1.85, W118 1.98", "O125": "H132 1.00, H130 1.02, W118 2.08", "H132": "O125 1.00"}, "bader_charges_e": {"W118": 3.16, "O119": -1.11, "O125": -1.2, "H132": 0.62}, "gap_eV": {"r²SCAN+rVV10": 0.78, "HSE06-D3(BJ)": 1.4}, "dipole_e_Å": -0.31}, {"state": "the surface after the step", "is": "a minimum", "bonded_neighbours_Å": {"W118": "O124 1.77, O104 1.82, O119 1.96, O101 2.00, O100 2.06, Br129 2.41", "O119": "W110 1.85, W118 1.96"}, "bader_charges_e": {"W118": 3.01, "O119": -1.1}, "gap_eV": {"r²SCAN+rVV10": 0.82, "HSE06-D3(BJ)": 1.42}, "band_edges_from_the_vacuum_eV": {"r²SCAN+rVV10": {"highest_filled": -7.36, "lowest_empty": -6.54}, "HSE06-D3(BJ)": {"highest_filled": -7.84, "lowest_empty": -6.42}}, "dipole_e_Å": -0.15, "other_bonds_since_the_reactants": "W118–Br129 formed, and W109–Br129 parted"}, {"state": "the leaving gas", "is": "a molecule of H₂O", "lengths_Å": {"O125–H132": 0.96}, "stiff_vibrations_per_cm": [1641, 3811, 3912], "bonded_neighbours_Å": {"O125": "H130 0.96, H132 0.96", "H132": "O125 0.96"}, "bader_charges_e": {"O125": -1.13, "H132": 0.57}, "homo_lumo_gap_eV": {"r²SCAN+rVV10": 7.22, "HSE06-D3(BJ)": 7.97}}]}, "structures": {"about": "Positions in Å of the reacting groups and the atoms that hold them, with the vacuum along +z. The minima and saddles are r²SCAN+rVV10's. The slab is periodic in its plane, so two bonded atoms may be printed a cell apart.", "the path's start": "O100 1.55 9.11 17.84; O101 0.04 7.74 19.53; O104 2.70 7.20 19.45; W110 -1.05 11.35 19.38; W118 1.73 8.63 19.87; O119 0.59 10.42 20.15; O124 3.10 9.81 19.81; O125 1.72 8.32 21.66; H130 2.46 7.77 22.09; H132 1.28 11.11 20.29", "the saddle": "O100 1.48 9.18 17.80; O101 0.06 7.71 19.54; O104 2.66 7.18 19.42; W110 -0.95 11.31 19.40; W118 1.77 8.66 19.61; O119 0.49 10.38 20.18; O124 3.16 9.77 19.67; O125 1.48 8.88 21.59; H130 2.29 9.14 22.08; H132 0.82 9.86 21.20", "the path's end": "O100 1.48 9.05 17.82; O101 0.08 7.68 19.78; O104 2.67 7.26 19.55; W110 -0.92 11.28 19.44; W118 1.72 8.76 19.71; O119 0.51 10.28 20.06; O124 3.13 9.85 19.66; O125 2.00 8.69 21.77; H130 2.62 7.92 22.02; H132 2.49 9.51 22.07"}, "run_times": ["search for the lowest product with the learned potential PET-MAD and D3(BJ), 3 runs (130 to 132 atoms): 410 to 568 s each on 16 vCPUs (Intel Xeon).", "r²SCAN+rVV10 relaxation, with the learned potential PET-MAD choosing the steps, 19 runs (128 to 132 atoms): 123 to 4,878 s each on 16 vCPUs (AMD EPYC, AMD EPYC 9755, Intel Xeon).", "r²SCAN+rVV10 single point, with a search for lower electronic states, 24 runs (128 to 132 atoms): 206 to 2,549 s each on 16 vCPUs (AMD EPYC, AMD EPYC 9755, AMD EPYC 9R45, Intel Xeon).", "r²SCAN+rVV10 relaxation of a molecule in the DFT code, with the learned potential PET-MAD choosing the steps, 2 runs (2 to 3 atoms): 13 to 227 s each on 8 vCPUs (AMD EPYC, Intel Xeon).", "r²SCAN+rVV10 single point of a molecule in the DFT code, with a search for lower electronic states, 2 runs (2 to 3 atoms): 16 to 158 s each on 8 vCPUs (AMD EPYC, Intel Xeon).", "relaxations with the learned potential PET-MAD and D3(BJ), 3 runs (129 to 132 atoms): 369 to 692 s each on 8 vCPUs (AMD EPYC, Intel Xeon).", "search for the step's paths with the learned potential PET-MAD and D3(BJ) (132 atoms): 2,595 s on 16 vCPUs (AMD EPYC).", "starts for a second search with the learned potential PET-MAD and D3(BJ) (132 atoms): 403 s on 8 vCPUs (Intel Xeon).", "searches for saddles and their ends with a learned potential, and not DFT (132 atoms): 25 s on one shared H100.", "single points on a second search's paths with the learned potential PET-MAD and D3(BJ) (132 atoms): 271 s on 4 vCPUs (Intel Xeon).", "r²SCAN+rVV10 search for saddles and their ends in the DFT code, with the learned potential PET-MAD choosing the steps (132 atoms): 7,156 s on 16 vCPUs (Intel Xeon).", "first guesses at the step's saddles with the learned potential PET-MAD and D3(BJ) (132 atoms): 624 s on 16 vCPUs (AMD EPYC).", "relaxations with a learned potential, and not DFT (129 atoms): 16 s on one shared H100.", "checks of the proposed structures with the learned potential PET-MAD and D3(BJ) (132 atoms): 118 s on 8 vCPUs (AMD EPYC).", "rev-vdW-DF2 single point of a molecule in the DFT code, with a search for lower electronic states (3 atoms): 13 s on 8 vCPUs (AMD EPYC 9755).", "RPBE single point of a molecule in the DFT code, with a search for lower electronic states (3 atoms): 6 s on 8 vCPUs (AMD EPYC).", "HSE06-D3(BJ) single point of a molecule in the DFT code, with a search for lower electronic states (3 atoms): 11 s on 8 vCPUs (AMD EPYC).", "rev-vdW-DF2 single point, with a search for lower electronic states, 2 runs (132 atoms): 244 to 527 s each on 16 vCPUs (AMD EPYC, AMD EPYC 9755).", "RPBE single point, with a search for lower electronic states, 2 runs (132 atoms): 270 to 475 s each on 16 vCPUs (AMD EPYC, AMD EPYC 9755).", "HSE06-D3(BJ) single point, with a search for lower electronic states, 2 runs (132 atoms): 35 to 43 s each on one H100.", "rev-vdW-DF2 single points on 3 structures in the DFT code, with a search for lower electronic states (132 atoms): 1,847 s on 16 vCPUs (Intel Xeon).", "RPBE single points on 3 structures in the DFT code, with a search for lower electronic states (132 atoms): 836 s on 16 vCPUs (AMD EPYC).", "HSE06-D3(BJ) single points on 3 structures in the DFT code, with a search for lower electronic states (132 atoms): 106 s on one H100.", "r²SCAN+rVV10 force constants by finite differences in the DFT code, 4 runs (129 to 132 atoms): 1,043 to 2,134 s each on 16 vCPUs (AMD EPYC, AMD EPYC 9755, Intel Xeon).", "r²SCAN+rVV10 force constants by finite differences in the DFT code (3 atoms): 46 s on 8 vCPUs (AMD EPYC 9755)."]}